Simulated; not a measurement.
{"formula": "ZrRu", "space_group": "Pm-3m", "property": "relaxed structure and ground state", "method": {"name": "SCAN", "program": "VASP 6.6.1", "in_general": "The crystal is relaxed with density functional theory in VASP, a plane-wave PAW code, using SCAN, a meta-GGA functional, with spin. DFT starts from a learned potential's guess (PET-MAD or PET-OMat) where that lies near the starting structure, and from the starting structure too where the guess goes far. A few collinear magnetic orders are tried wherever a moment survives, and the relaxation keeps the starting symmetry unless such an order lowers it. All this is at 0 K, for perfectly ordered crystals, without zero-point energy, spin–orbit coupling, a Hubbard U or long-range dispersion forces. VASP gives the energies, forces and stresses, and our own optimiser moves the atoms and the cell, with the stress corrected for the finite cutoff."}, "structure": {"cell": {"a": 3.255}, "sites": [["Zr", "1a", 0, 0, 0], ["Ru", "1b", 0.5, 0.5, 0.5]], "relaxed_in": "SCAN", "starting_structure": "a measured one from the Crystallography Open Database", "before_relaxation": {"space_group": "Pm-3m", "cell": {"a": 3.25}, "sites": [["Zr", "1a", 0, 0, 0], ["Ru", "1b", 0.5, 0.5, 0.5]]}}, "values": {"volume_Å3_per_atom": 17.25, "density_g_per_cm3": 9.26, "formation_energy_eV_per_atom": -0.788, "band_gap_eV": 0.0, "magnetic_order": "none"}, "measured": ["Measured at an unlisted temperature: a = 3.250 Å (Zeitschrift für Metallkunde 54, 455, 1963; COD 1539013). The relaxed volume is 0.5% larger."], "notes_on_the_results": {"notes": ["Relaxed ZrRu: space group Pm-3m, 2 atoms in the primitive cell, 17.25 Å³ per atom, 9.26 g/cm³", "Neighbours: Zr has 8 Ru at 2.82 Å and 6 Zr at 3.26 Å. Ru has 8 Zr at 2.82 Å and 6 Ru at 3.26 Å.", "Formation energy: −0.788 eV per atom, from ω-Zr (space group P6/mmm; SCAN puts this form 15 meV per atom lower than hcp Zr) and hcp Ru (space group P6_3/mmc).", "Magnetism: no moments. No lower state came from starting with parallel spins. The first, coarse run had moments, which died in the relaxation.", "Band gap (SCAN): none, so it is a metal. Its electrons could fill whole bands, but these overlap the next by at least 1.70 eV. The density of states at the Fermi level, averaged over about 0.1 eV, is 0.22 per eV per atom."]}, "run_times": {"this_calculation": ["VASP, SCAN single point, 3 runs (2 atoms, light settings): from 31 s (1,024 k-points) to 87 s (1,024 k-points, spin-polarised) on 4 vCPUs (AMD EPYC), summing to 2.5 min.", "The learned potential PET-OMat, finite-difference Hessian to precondition DFT's relaxation, 3 runs (2 atoms): 7 to 8 s each on 4 vCPUs (Intel Xeon), summing to 22 s.", "VASP, SCAN relaxation, 3 runs (2 atoms, 3 steps): from 2.4 min (3,456 k-points) to 2.7 min (1,372 k-points, spin-polarised) on 4 vCPUs (AMD EPYC), summing to 7.5 min.", "VASP, SCAN single point with band energies (2 atoms, 1,372 k-points, bands at 140 k-points): 66 s on 4 vCPUs (AMD EPYC).", "Together these used 46 vCPU-minutes."]}}